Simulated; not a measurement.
{"formula": "MgSc2SnO6", "space_group": "R3", "property": "electric field gradients and quadrupole couplings", "method": {"name": "r²SCAN", "program": "dft", "known_error": "In our tests on 74 crystals, 83 quadrupole couplings of various elements lay typically 10% from the measured ones, and within 25% four times in five, though small ones can be far off."}, "notes": ["The gradients are for atoms at rest. Vzz is the tensor's principal value of largest size. A coupling is the size of eQVzz/h, for the isotope's tabulated quadrupole moment Q (Stone, IAEA, INDC(NDS)-0833, 2021). A site's number counts its element's sites in the structure's order.", "Spin–orbit coupling is left out, which can move the gradients at and beside Sn. In our tests it moved some heavy elements' by next to nothing, and Bi's in Bi₂Se₃ by over half.", "The remaining notes are on the crystal's structure and ground state.", "The gap in r²SCAN is typically 20 to 30% too narrow, by our tests."], "structure": {"cell": {"a": 5.295, "c": 14.203}, "sites": [["Mg", "3a", 0, 0, 0], ["Sc", "3a", 0, 0, 0.2128], ["Sc", "3a", 0, 0, 0.7119], ["Sn", "3a", 0, 0, 0.5037], ["O", "9b", 0.0024, 0.704, 0.6043], ["O", "9b", 0.009, 0.3074, 0.1055]], "relaxed_in": "r²SCAN", "starting_structure": "a calculated one from the Alexandria database"}, "values": {"sites": {"Mg": {"Vzz_1e21_V_per_m2": 0.54, "asymmetry": 0.0, "isotope": "25Mg", "quadrupole_coupling_size_MHz": 2.62, "highest_NQR_line_MHz": 0.785}, "Sc1": {"Vzz_1e21_V_per_m2": 2.57, "asymmetry": 0.0, "Vzz_axis": "along c", "isotope": "45Sc", "quadrupole_coupling_size_MHz": 13.7, "highest_NQR_line_MHz": 2.93}, "Sc2": {"Vzz_1e21_V_per_m2": 1.94, "asymmetry": 0.0, "Vzz_axis": "along c", "isotope": "45Sc", "quadrupole_coupling_size_MHz": 10.3, "highest_NQR_line_MHz": 2.21}, "Sn": {"Vzz_1e21_V_per_m2": 2.28, "asymmetry": 0.0}, "O1": {"Vzz_1e21_V_per_m2": 4.27, "asymmetry": 0.41, "isotope": "17O", "quadrupole_coupling_size_MHz": 2.64, "highest_NQR_line_MHz": 0.769}, "O2": {"Vzz_1e21_V_per_m2": 6.17, "asymmetry": 0.33, "isotope": "17O", "quadrupole_coupling_size_MHz": 3.82, "highest_NQR_line_MHz": 1.12}}}, "ground_state": {"method": "r²SCAN", "program": "dft", "energy_above_hull_meV_per_atom": 41, "magnetic_order": "none"}, "run_times": {"this_property": ["r²SCAN single point with electric field gradients (10 atoms, 7×7×7 k-mesh): 13 s on 4 vCPUs (AMD EPYC)."]}}